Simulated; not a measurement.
{"formula": "Tl3Tb2HoS6", "space_group": "C2/m", "property": "Bader charges", "method": {"name": "r²SCAN+rVV10, with Bader's analysis of the density", "program": "our DFT code", "known_error": "In our tests on ten compounds of lanthanides with 4f in the core, our DFT code's charge on the lanthanide was 0.03 to 0.08 e higher than VASP's, and no other element's differed by more."}, "notes": ["A Bader charge is not an oxidation state: in a salt it's usually smaller, and in an alloy it also counts how the atoms share the space.", "Our own script averages the atoms' charges, and gives any maximum of the density on a bond between two like atoms of a non-metal or metalloid to those atoms.", "The values leave out spin–orbit coupling.", "The remaining notes are on the crystal's structure and ground state.", "Tb and Ho are calculated as trivalent, with their 4f electrons held in the core, so those moments and levels are left out. Their PAW files are pslibrary's, regenerated with an added f projector that was set by agreement with VASP.", "The gap in r²SCAN+rVV10 is typically 20 to 30% too narrow, by our tests.", "With spin–orbit coupling a gap in r²SCAN+rVV10 is usually too narrow, so it needn't be nearer the real one than the gap without.", "The ground state's values with spin–orbit coupling are our DFT code's without it, plus the changes that VASP finds in r²SCAN, since our DFT code can't add it with our PAW files that hold 4f electrons in the core."], "caution": "The crystal's structure or ground state is in some doubt; see the notes after the results.", "values": {"mean_charges_e": {"Tl": 0.62, "Tb": 1.94, "Ho": 1.95, "S": -1.28}, "mean_basin_volumes_Å3": {"Tl": 29.3, "Tb": 16.1, "Ho": 15.2, "S": 28.9}}, "structure": {"cell": {"a": 6.914, "b": 11.976, "c": 7.806, "beta": 107.18}, "sites": [["Tl", "2a", 0, 0, 0], ["Tl", "4g", 0, 0.3328, 0], ["Tb", "4h", 0, 0.1666, 0.5], ["Ho", "2d", 0, 0.5, 0.5], ["S", "4i", 0.2363, 0, 0.7007], ["S", "8j", 0.2321, 0.3346, 0.7]], "relaxed_in": "r²SCAN+rVV10", "starting_structure": "a calculated one from the Alexandria database"}, "ground_state": {"method": "r²SCAN+rVV10", "program": "our DFT code", "energy_above_hull_meV_per_atom": 0, "magnetic_order_without_4f_moments": "none"}, "notes_on_the_results": {"notes": ["The remaining notes are on the crystal's structure and ground state.", "The ground state's band edges weren't searched for again with spin–orbit coupling, so its gap with that may be too wide."]}, "run_times": {"this_property": ["Our DFT code, r²SCAN+rVV10 single point with Bader charges (12 atoms, 180 k-points): 32 s on 16 vCPUs (Intel Xeon)."]}}